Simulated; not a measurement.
{"formula": "Ca4PdAu", "space_group": "P4/mmm", "property": "Bader charges", "method": {"name": "r²SCAN, with Bader's analysis of the density", "program": "our DFT code", "known_error": "In our tests on over 100 crystals, our DFT code's and VASP's mean charges of an element differed by 0.01 e in the median, and by about 0.3 e at most, in perchlorates, where our DFT code's match a calculation with all the electrons."}, "notes": ["A Bader charge is not an oxidation state: in a salt it's usually smaller, and in an alloy it also counts how the atoms share the space.", "Our own script averages the atoms' charges, and gives any maximum of the density on a bond between two like atoms of a non-metal or metalloid to those atoms.", "Electrons between the atoms, as in an electride, count as an atom's unless the density has a maximum there.", "The values leave out spin–orbit coupling."], "caution": "The crystal's structure or ground state is in some doubt; see the notes after the results.", "structure": {"cell": {"a": 5.021, "c": 7.122}, "sites": [["Ca", "4i", 0, 0.5, 0.2464], ["Pd", "1a", 0, 0, 0], ["Au", "1d", 0.5, 0.5, 0.5]], "relaxed_in": "r²SCAN", "starting_structure": "a calculated one from the Alexandria database"}, "values": {"mean_charges_e": {"Ca": 1.26, "Pd": -2.49, "Au": -2.53}, "mean_basin_volumes_Å3": {"Ca": 17.8, "Pd": 52.7, "Au": 55.7}}, "ground_state": {"method": "r²SCAN", "program": "our DFT code", "energy_above_hull_meV_per_atom": 55, "magnetic_order": "none"}, "notes_on_the_results": {"notes": ["The remaining notes are on the crystal's structure and ground state.", "Another structure of this formula, one from Alexandria in space group C2/c, lies 37 meV per atom below the crystal."]}, "run_times": {"this_property": ["Our DFT code, r²SCAN single point with Bader charges (6 atoms, 490 k-points): 14 s on 4 vCPUs (AMD EPYC)."]}}